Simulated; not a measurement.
{"formula": "NiIrBi6", "space_group": "C2/m", "property": "relaxed structure and formation energy", "method": {"name": "r²SCAN+rVV10", "program": "dft"}, "notes": ["A learned potential took the relaxation's first steps, and DFT finished it. No distortion of lower symmetry was looked for, except any that an order of spins or orbitals brings, so the crystal may be unstable against one.", "The hull is built from a list of measured and predicted phases of these elements, in the same method. Most of those were relaxed by a learned potential and then loosely by DFT, which in a few left the potential's cell as it was.", "In our tests the cohesive energies of 22 transition metals missed by 0.4 eV per atom on average, and a compound carries its elements' errors in proportion.", "Without spin–orbit coupling, which lowers free atoms of Tl, Pb, Bi and Po, the cohesive energy is too high.", "The states at the Fermi level are averaged over about 0.1 eV.", "A label such as Bi1 counts that element's sites, in the structure's order.", "The formation energy is relative to ferromagnetic fcc Ni, fcc Ir and rhombohedral Bi.", "Our list of phases has no other structure of this formula, so none was compared."], "structure": {"cell": {"a": 13.588, "b": 9.626, "c": 9.61, "beta": 134.96}, "sites": [["Ni", "4e", 0.25, 0.25, 0], ["Ir", "4f", 0.25, 0.25, 0.5], ["Bi", "4i", 0.1538, 0, 0.3162], ["Bi", "4i", 0.1636, 0, 0.9944], ["Bi", "8j", 0.0041, 0.3336, 0.6632], ["Bi", "8j", 0.166, 0.3409, 0.1618]], "relaxed_in": "r²SCAN+rVV10", "before_relaxation": {"source": "a calculated one from the Alexandria database", "space_group": "C2/m", "cell": {"a": 13.76, "b": 9.747, "c": 9.741, "beta": 134.9}, "sites": [["Ni", "4e", 0.25, 0.25, 0], ["Ir", "4f", 0.25, 0.25, 0.5], ["Bi", "4i", 0.1542, 0, 0.3166], ["Bi", "4i", 0.1646, 0, 0.9963], ["Bi", "8j", 0.0038, 0.3341, 0.6637], ["Bi", "8j", 0.1656, 0.34, 0.1619]]}}, "values": {"formation_energy_eV_per_atom": -0.003, "energy_above_hull_meV_per_atom": 24, "cohesive_energy_eV_per_atom": 3.48, "band_gap_eV": 0.0, "states_at_fermi_level_per_eV_per_atom": 0.45, "unenhanced_sommerfeld_coefficient_mJ_per_K2_per_mol_of_atoms": 1.06, "density_g_per_cm3": 11.24, "volume_Å3_per_atom": 27.8, "magnetic_order": "none", "formation_energy_with_spin_orbit_eV_per_atom": 0.052, "band_gap_with_spin_orbit_eV": 0.0, "states_at_fermi_level_with_spin_orbit_per_eV_per_atom": 0.46, "dimensions_of_bonding": 3, "is_polar": false, "nearest_neighbours_Å": {"Ni–Bi": 2.64, "Ir–Bi": 2.71}, "neighbours": {"Ni": "6 Bi (2 at 2.64, 2 at 2.65 and 2 at 2.66 Å) [octahedron, angles 85 to 95°]", "Ir": "6 Bi (2 at 2.71 and 4 at 2.72 Å) [octahedron, angles 85 to 95°]", "Bi1": "2 Ir at 2.71 Å (125° apart) and 2 Bi at 3.05 and 3.19 Å", "Bi2": "2 Ni at 2.66 Å (129° apart) and 2 Bi at 3.05 and 3.19 Å", "Bi3": "1 Ni at 2.65 Å, 1 Ir at 2.72 Å (Ni–Bi–Ir 127°) and 2 Bi at 3.06 and 3.20 Å", "Bi4": "1 Ni at 2.64 Å, 1 Ir at 2.72 Å (Ni–Bi–Ir 127°) and 2 Bi at 3.06 and 3.19 Å"}, "lowest_mixture_of_other_formulas": [{"formula": "IrBi3", "space_group": "Im-3", "share_of_atoms": 0.5, "formation_energy_eV_per_atom": -0.052, "structure_is_by_analogy": true}, {"formula": "NiBi2", "space_group": "Pnnm", "share_of_atoms": 0.375, "formation_energy_eV_per_atom": -0.003, "structure_is_by_analogy": true}, {"formula": "Bi", "share_of_atoms": 0.125}], "energy_above_that_mixture_meV_per_atom": 24}, "notes_on_the_results": {"notes": ["The values with spin–orbit coupling rest on a further run, with no atom moved. All the others leave it out. In our tests on four compounds of Pb, formation energies lay 0.12 eV per atom below measured enthalpies on average without the coupling, and 0.03 below with it. The coupling's change in the states at the Fermi level is only rough, above all near a band's edge, since its tetrahedra aren't corrected for the bands' curvature.", "No lower state came from starting with parallel or opposed spins."], "on_the_method": {"known_error": "On compounds with a large volume per atom in our tests, it missed measured formation enthalpies by 0.06 eV per atom and volumes by 1.7% on average. Its competing phases and elements may have used any of our builds. Put on one zero, their energies agreed within 0.13 meV per atom in nine of ten, but about one magnetic run in fifty ended in another state."}}, "run_times": {"relaxation_and_ground_state": ["The learned potential PET-OMat, first guess at the structure, which DFT may not use (16 atoms): 9 s on 4 vCPUs (Intel Xeon).", "r²SCAN+rVV10 single point, 12 runs: from 7 s (16 atoms, 72 k-points, light settings) to 37 s (32 atoms, 50 k-points, spin-polarised, light settings) on 16 vCPUs, summing to 3.8 min.", "r²SCAN+rVV10 relaxation (16 atoms, 105 k-points, 5 steps): 24 s on 16 vCPUs (AMD EPYC).", "r²SCAN+rVV10 single point with band energies (16 atoms, 105 k-points, bands at 171 k-points): 39 s on 16 vCPUs (Intel Xeon).", "r²SCAN+rVV10 single point with density of states (16 atoms, 45 k-points, 360-point k-mesh for the density of states): 28 s on 16 vCPUs (AMD EPYC).", "r²SCAN+rVV10+SOC single point with density of states (16 atoms, 45 k-points, 360-point k-mesh for the density of states): 53 s on 16 vCPUs (AMD EPYC).", "Together these used 1.7 vCPU-hours."]}}